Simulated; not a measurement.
{"material": "amorphous SiO₂/largely crystalline HfO₂ with an oxide layer of 50% Al and 50% Lu", "family": "dipole layers between amorphous silica and largely crystalline hafnia", "design": {"dopant": "Al", "codopant": "Lu", "share": 50}, "added_cations_1e14_per_cm2": {"Al": 3.63, "Lu": 3.63}, "method": "Learned potentials made this structure. NEP89 quenched the two films, and PET-MAD relaxed them, and then, with every mass set to 25 u, melted the middle of the stack at 5000 K, held it at 3200 K for 4.5 ps, cooled it to 1400 K in 9 ps and then to 100 K, and relaxed it. r²SCAN at 500 eV (PAW, Γ point, dipole correction) then relaxed it for up to 12 steps, towards 0.12 eV/Å. Atoms tagged 0 stayed where the potentials put them, and those tagged 2 moved as one body. The undoped stacks' and crystalline oxides' values were calculated beforehand in the DFT code, with the same PAW files. A threshold shift is the vacuum step of a blank, which is the same stack with a layer of HfO₂, less this stack's.", "check_against_measurements": "This method missed its check: for six elements, differences between mean shifts were 0.32 V off, where 0.25 was allowed and predicting no change gives 0.44. That supports a large change's direction, and not its size. The other quantities are unchecked. Measured with Al alone, in other stacks: +40 mV for each 10¹⁴/cm² (Suarez-Segovia et al., IEEE Electron Device Letters), and +0.12 V for 0.56 nm of its oxide (Zheng et al., IEEE Transactions on Electron Devices, 2022). No measured shift was compared for Lu.", "limits": "There is no silicon channel, gate metal or fixed charge, and the layer was put at the interface by hand. The potentials have no explicit long-range electrostatics. PET-MAD's energies favour large dipoles more than r²SCAN's do, so it probably exaggerates differences between layers. The slab's free faces can set its gap. The melt's height is fixed by an assumed volume for each oxide, which the added thickness mostly repeats.", "note": "This is one small glass. Its step scatters from glass to glass by 0.6 to 1.2 V, depending on the layer, so only the mean of many is a prediction. A state's shares are as the DFT code divides it among the atoms, and another division would give other shares.", "zero_of_the_shifts": "The blank only adds HfO₂ to HfO₂, which should shift nothing, yet its vacuum step lies 0.26 ± 0.05 V from that of the stack with no layer, for an unknown cause. So the zero of these shifts is unsure by about that much, and those from the blank were mostly more negative than the measured ones. This layer's mean shift is negative from the blank and positive from the stack with no layer, so the calculation doesn't show which way it moves a threshold.", "threshold_shift_of_all_cells_V": {"mean": -0.135, "standard_error": 0.084, "cells": 128, "mean_from_the_stack_with_no_layer": 0.13}, "r2SCAN": {"vacuum_step_hafnia_less_silica_eV": -1.079, "slab_gap_eV": 4.068, "highest_filled_state_shares": {"O": 0.96, "Si": 0.0, "Hf": 0.04, "Al": 0.0, "Lu": 0.0}, "lowest_empty_state_shares": {"O": 0.44, "Si": 0.0, "Hf": 0.56, "Al": 0.0, "Lu": 0.0}, "threshold_shift_V": -0.011, "largest_force_left_eV_per_angstrom": 0.107, "dopants": {"Al": {"effective_coordination_number": 4.26, "oxygen_bond_angstrom": 1.804, "share_of_its_oxygens_on_Si": 0.21, "share_of_its_oxygens_on_Hf": 0.71}, "Lu": {"effective_coordination_number": 4.88, "oxygen_bond_angstrom": 2.195, "share_of_its_oxygens_on_Si": 0.62, "share_of_its_oxygens_on_Hf": 0.44}}, "Si_O_Si_bridges": 42, "oxygens_on_one_Si": 12, "O_O_bonds": 0}, "structure_from_the_learned_potentials": {"cell_angstrom": [10.5, 10.5, 29.0], "elements": "O O O Si O O Si Si O O O O O O Si O O Si Si O O O Si O O Si Si Si Si O O O Si Si O O O O O O O O O Si O Si O O O O O O Si Si Si O Si O Si O Si O O Si O Si Si O O O O O O O Hf Hf O O O Hf O O O Hf O Hf Hf O O O O Hf O Hf O O Hf O Hf O Hf O O Hf O Hf O O O O O O Hf O O O O Hf Hf Hf O O O O O Hf O Hf O O O Hf Hf Hf O O Hf O Hf O O O O O Al O O Lu Lu O Lu Lu Al O O Al O O O O O O Al O", "tags": "01010100010011000111100111110000001010000111001100110011100000001111001121211112211112222111111121111222212212222111221122211112121121122122112111111111111111111111", "positions_angstrom": [[1.491, 1.993, 8.981], [2.351, 3.969, 10.553], [9.067, 2.102, 5.475], [1.917, 9.044, 14.592], [9.126, 8.83, 7.632], [1.495, 7.489, 14.452], [10.117, 4.784, 8.356], [3.852, 3.66, 6.644], [1.049, 8.034, 7.699], [7.41, 7.689, 10.58], [8.272, 7.332, 5.632], [5.706, 0.946, 8.202], [6.916, 2.195, 9.938], [2.137, 0.798, 11.231], [5.2, 6.271, 7.258], [8.322, 10.027, 5.437], [3.523, 3.583, 8.204], [0.947, 0.89, 10.079], [5.611, 2.706, 10.83], [1.197, 5.918, 12.086], [9.977, 7.815, 9.964], [2.605, 4.09, 5.732], [10.39, 8.672, 8.635], [3.422, 1.034, 13.902], [9.087, 6.003, 11.766], [10.093, 2.103, 12.414], [6.495, 9.004, 10.826], [10.429, 5.051, 11.511], [1.323, 4.971, 6.106], [8.034, 4.657, 5.829], [4.728, 7.453, 6.252], [4.507, 6.543, 8.706], [7.152, 0.854, 8.953], [3.943, 8.838, 6.548], [2.753, 7.444, 10.293], [4.949, 4.838, 6.554], [10.25, 4.775, 9.935], [9.481, 3.463, 7.652], [6.614, 1.457, 5.756], [8.233, 0.871, 7.734], [0.058, 4.29, 5.366], [7.31, 10.139, 9.982], [6.027, 2.354, 12.412], [3.905, 7.956, 9.364], [1.112, 4.947, 7.734], [1.286, 8.006, 6.087], [10.17, 1.46, 10.923], [4.205, 2.154, 10.21], [4.82, 10.1, 6.122], [6.773, 6.34, 7.52], [10.21, 3.711, 12.335], [0.469, 10.072, 9.266], [9.26, 3.594, 6.035], [5.319, 1.043, 6.612], [2.859, 2.872, 9.506], [5.048, 8.705, 10.229], [2.206, 0.666, 12.886], [9.29, 6.03, 7.717], [9.034, 8.709, 6.008], [0.013, 8.662, 5.358], [8.076, 6.075, 6.636], [2.578, 8.879, 5.698], [1.52, 6.485, 5.609], [8.101, 0.973, 6.111], [6.261, 9.465, 12.384], [1.975, 6.227, 13.572], [8.919, 7.565, 11.151], [8.928, 8.296, 12.583], [3.565, 8.89, 8.127], [4.25, 2.17, 6.216], [1.9, 9.584, 13.04], [8.822, 1.658, 13.241], [6.763, 5.255, 22.935], [0.867, 1.575, 13.363], [4.051, 5.492, 23.035], [4.216, 6.281, 19.083], [3.499, 6.505, 13.043], [1.684, 3.533, 19.443], [8.355, 5.669, 16.87], [4.168, 1.589, 23.074], [8.075, 0.14, 23.077], [9.718, 6.399, 14.878], [9.431, 3.785, 18.93], [9.428, 1.55, 19.016], [6.71, 3.497, 19.599], [6.833, 7.182, 22.249], [1.269, 3.448, 21.466], [5.13, 7.205, 23.468], [10.349, 3.372, 23.054], [9.999, 10.111, 19.265], [4.065, 8.098, 18.508], [8.209, 6.755, 13.77], [8.36, 0.157, 15.244], [3.925, 9.936, 19.09], [0.168, 1.748, 20.898], [0.648, 5.597, 16.992], [9.426, 8.963, 22.87], [5.182, 1.898, 16.101], [0.512, 5.162, 18.956], [3.957, 5.439, 17.376], [2.287, 1.961, 18.091], [7.892, 7.94, 23.642], [8.178, 6.065, 21.104], [9.041, 4.992, 22.629], [5.558, 1.839, 21.642], [7.748, 5.103, 18.714], [2.582, 1.999, 21.993], [4.761, 5.279, 21.22], [4.17, 2.874, 18.25], [2.197, 4.905, 22.472], [2.846, 10.381, 23.234], [8.35, 8.896, 21.16], [6.253, 3.761, 21.487], [1.759, 4.894, 14.405], [3.163, 9.311, 20.937], [2.202, 3.233, 16.377], [10.124, 6.652, 23.115], [4.041, 8.819, 22.704], [4.155, 3.79, 16.322], [7.473, 9.289, 16.329], [4.498, 3.54, 23.549], [5.359, 10.4, 23.195], [7.886, 3.179, 22.533], [3.424, 0.358, 17.252], [0.362, 1.599, 17.548], [6.089, 2.064, 18.061], [9.821, 3.416, 15.657], [9.252, 1.684, 22.411], [6.196, 6.237, 19.082], [0.073, 0.234, 23.022], [8.156, 1.223, 20.712], [6.006, 4.46, 13.145], [6.695, 10.499, 21.569], [8.849, 8.578, 19.1], [5.788, 10.049, 15.121], [2.744, 7.232, 22.93], [1.555, 0.103, 21.501], [7.033, 7.782, 15.049], [1.161, 6.71, 21.723], [5.666, 8.653, 21.301], [0.002, 5.058, 21.058], [9.541, 6.63, 18.884], [0.703, 8.679, 21.838], [7.155, 9.057, 18.281], [9.751, 6.731, 16.602], [7.918, 1.237, 17.795], [7.677, 4.621, 14.232], [3.448, 5.633, 11.029], [6.974, 0.686, 13.584], [6.252, 6.437, 12.941], [10.198, 1.144, 15.462], [5.161, 8.148, 13.884], [4.178, 0.348, 15.511], [2.024, 6.322, 19.861], [5.362, 4.34, 11.1], [0.865, 4.309, 15.748], [5.567, 0.496, 19.397], [2.295, 0.656, 19.606], [4.717, 4.343, 14.517], [6.919, 3.748, 17.065], [9.25, 8.39, 16.934], [0.99, 9.998, 15.459], [8.221, 4.206, 15.875], [3.497, 9.09, 15.056]]}, "structure_after_r2SCAN": {"cell_angstrom": [10.5, 10.5, 29.0], "elements": "O O O Si O O Si Si O O O O O O Si O O Si Si O O O Si O O Si Si Si Si O O O Si Si O O O O O O O O O Si O Si O O O O O O Si Si Si O Si O Si O Si O O Si O Si Si O O O O O O O Hf Hf O O O Hf O O O Hf O Hf Hf O O O O Hf O Hf O O Hf O Hf O Hf O O Hf O Hf O O O O O O Hf O O O O Hf Hf Hf O O O O O Hf O Hf O O O Hf Hf Hf O O Hf O Hf O O O O O Al O O Lu Lu O Lu Lu Al O O Al O O O O O O Al O", "tags": "01010100010011000111100111110000001010000111001100110011100000001111001121211112211112222111111121111222212212222111221122211112121121122122112111111111111111111111", "positions_angstrom": [[1.491, 1.993, 8.981], [2.377, 3.852, 10.571], [9.067, 2.102, 5.475], [1.687, 8.702, 14.372], [9.126, 8.83, 7.632], [1.323, 7.132, 14.33], [10.117, 4.784, 8.356], [3.852, 3.66, 6.644], [1.049, 8.034, 7.699], [7.416, 7.662, 10.501], [8.272, 7.332, 5.632], [5.706, 0.946, 8.202], [6.91, 2.19, 9.911], [2.006, 0.66, 11.15], [5.2, 6.271, 7.258], [8.322, 10.027, 5.437], [3.523, 3.583, 8.204], [0.869, 0.882, 9.996], [5.528, 2.585, 10.726], [1.08, 5.667, 12.074], [9.993, 7.806, 9.967], [2.605, 4.09, 5.732], [10.39, 8.672, 8.635], [3.142, 0.736, 13.773], [8.975, 5.853, 11.609], [9.838, 1.922, 12.282], [6.489, 8.955, 10.792], [10.296, 4.869, 11.489], [1.323, 4.971, 6.106], [8.034, 4.657, 5.829], [4.728, 7.453, 6.252], [4.507, 6.543, 8.706], [7.152, 0.854, 8.953], [3.943, 8.838, 6.548], [2.716, 7.427, 10.275], [4.949, 4.838, 6.554], [10.273, 4.628, 9.912], [9.481, 3.463, 7.652], [6.614, 1.457, 5.756], [8.233, 0.871, 7.734], [0.058, 4.29, 5.366], [7.274, 10.129, 9.977], [5.81, 2.208, 12.311], [3.875, 7.951, 9.361], [1.112, 4.947, 7.734], [1.286, 8.006, 6.087], [10.033, 1.419, 10.753], [4.157, 1.974, 10.097], [4.82, 10.1, 6.122], [6.773, 6.34, 7.52], [10.007, 3.536, 12.314], [0.439, 10.091, 9.156], [9.26, 3.594, 6.035], [5.319, 1.043, 6.612], [2.86, 2.804, 9.475], [5.036, 8.672, 10.203], [1.937, 0.389, 12.759], [9.29, 6.03, 7.717], [9.034, 8.709, 6.008], [0.013, 8.662, 5.358], [8.076, 6.075, 6.636], [2.578, 8.879, 5.698], [1.52, 6.485, 5.609], [8.101, 0.973, 6.111], [6.203, 9.321, 12.36], [1.903, 5.88, 13.512], [8.904, 7.468, 11.111], [8.886, 8.073, 12.594], [3.565, 8.89, 8.127], [4.25, 2.17, 6.216], [1.583, 9.309, 12.844], [8.527, 1.421, 12.996], [6.245, 4.572, 22.607], [0.591, 1.303, 13.211], [3.533, 4.809, 22.707], [3.696, 5.665, 18.75], [3.416, 6.197, 12.972], [1.26, 2.887, 19.144], [7.97, 5.216, 16.626], [3.65, 0.906, 22.746], [7.557, -0.543, 22.749], [9.545, 5.879, 14.692], [8.974, 3.133, 18.648], [8.922, 0.909, 18.734], [6.255, 2.844, 19.282], [6.315, 6.499, 21.921], [0.751, 2.765, 21.138], [4.612, 6.522, 23.14], [9.831, 2.689, 22.726], [9.616, 9.53, 19.096], [3.602, 7.486, 18.176], [8.053, 6.476, 13.629], [8.165, -0.2, 15.014], [3.476, 9.324, 18.78], [-0.354, 1.108, 20.572], [0.292, 5.089, 16.772], [8.908, 8.28, 22.542], [4.826, 1.527, 15.733], [0.074, 4.486, 18.658], [3.358, 4.875, 17.036], [1.851, 1.368, 17.803], [7.374, 7.257, 23.314], [7.66, 5.382, 20.776], [8.523, 4.309, 22.301], [5.04, 1.156, 21.314], [7.322, 4.515, 18.444], [2.064, 1.316, 21.665], [4.244, 4.596, 20.892], [3.714, 2.378, 17.838], [1.679, 4.222, 22.144], [2.328, 9.698, 22.906], [7.832, 8.213, 20.832], [5.735, 3.078, 21.159], [1.755, 4.522, 14.369], [2.656, 8.655, 20.606], [1.626, 2.597, 16.032], [9.606, 5.969, 22.787], [3.523, 8.136, 22.376], [3.542, 3.294, 15.909], [7.259, 9.005, 16.241], [3.98, 2.856, 23.221], [4.841, 9.717, 22.867], [7.368, 2.496, 22.205], [3.118, -0.137, 16.975], [-0.102, 1.013, 17.336], [5.625, 1.548, 17.727], [9.488, 3.0, 15.36], [8.735, 1.001, 22.083], [5.665, 5.502, 18.727], [-0.444, -0.449, 22.694], [7.638, 0.554, 20.392], [5.771, 4.274, 13.006], [6.177, 9.816, 21.241], [8.521, 7.946, 18.88], [5.561, 9.68, 15.076], [2.226, 6.549, 22.602], [1.037, -0.58, 21.173], [6.894, 7.478, 14.904], [0.643, 6.027, 21.395], [5.148, 7.97, 20.973], [-0.504, 4.375, 20.734], [9.153, 6.001, 18.659], [0.185, 7.996, 21.51], [6.828, 8.384, 18.097], [9.413, 6.241, 16.423], [7.395, 0.458, 17.484], [7.456, 4.316, 13.998], [3.44, 5.558, 10.881], [6.687, 0.54, 13.611], [6.126, 6.237, 12.728], [9.987, 0.778, 15.215], [5.063, 7.866, 13.76], [3.896, -0.052, 15.299], [1.558, 5.66, 19.563], [5.275, 4.209, 10.923], [0.489, 3.927, 15.433], [5.099, -0.092, 19.052], [1.854, 0.039, 19.281], [4.558, 4.081, 14.419], [6.731, 3.119, 16.808], [8.999, 7.922, 16.753], [0.799, 9.642, 15.286], [7.911, 3.769, 15.622], [3.286, 8.757, 14.744]]}, "run_times": ["melt and quench of 2 cells with the learned potential PET-MAD, 64 runs (164 atoms): 1,995 to 9,779 s each on 4 vCPUs (AMD EPYC, Intel Xeon).", "r²SCAN relaxation, 128 runs (164 atoms): 112 to 1,323 s each on 16 vCPUs (AMD EPYC, Intel Xeon).", "HSE06 single point, 4 runs (164 atoms): 465 to 847 s each on 16 vCPUs (AMD EPYC, Intel Xeon)."]}